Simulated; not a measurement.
{"formula": "Sr2MnZn3Ge4", "space_group": "P-4m2", "property": "magnetic ground state among collinear orders", "method": {"name": "r²SCAN", "program": "dft", "known_error": "On metals of V to Ni other than oxides and halides in our tests, it told rightly whether a magnet has a net moment or is an antiferromagnet in 82 of 96, made strong magnets' net moments 14% too large on average, and gave moments to 13 of 22 that have no magnetic order. Its competing phases and elements may have used any of our builds. Put on one zero, their energies agreed within 0.13 meV per atom in nine of ten, but about one magnetic run in fifty ended in another state."}, "notes": ["The moments are spins alone, and a site's is that within a sphere whose radius is about 0.4 of its atom's shortest bond.", "A label such as Ge3 counts that element's sites, in the structure's order.", "Plain r²SCAN's moments in the antiferromagnetic metals that we tested were about right where the measured ones are large, but 1 to 2 μB too high where those are about 2 μB or less. Plain r²SCAN also gives moments, small or large, to many metals that have no magnetic order."], "caution": "Some of these results are doubtful; see the notes after them.", "structure": {"cell": {"a": 4.373, "c": 10.657}, "sites": [["Sr", "2g", 0, 0.5, 0.2557], ["Mn", "1a", 0, 0, 0], ["Zn", "1b", 0.5, 0.5, 0], ["Zn", "2g", 0, 0.5, 0.6311], ["Ge", "1c", 0.5, 0.5, 0.5], ["Ge", "1d", 0, 0, 0.5], ["Ge", "2g", 0, 0.5, 0.8666]], "relaxed_in": "r²SCAN", "starting_structure": "a calculated one from the Alexandria database"}, "values": {"magnetic_order": "antiferromagnetic", "kind_of_order_is_decided_in_this_method": true, "net_moment_μB_per_formula_unit": 0.0, "site_moments_μB": {"Mn": [4.01, -4.01], "Ge3": [0.06, -0.06]}, "list_of_orders": [{"order": "the ground state's order (spins opposed in none of the Mn–Mn pairs at 4.38 Å and all at 10.64 Å)", "energy_meV_per_magnetic_atom": -7.0}, {"order": "parallel spins", "energy_meV_per_magnetic_atom": 0}, {"order": "spins opposed in 1/4 of the Mn–Mn pairs at 4.38 Å and all at 10.64 Å", "energy_meV_per_magnetic_atom": 19.5}, {"order": "spins opposed in half of the Mn–Mn pairs at 4.38 Å and all at 10.64 Å", "energy_meV_per_magnetic_atom": 37}, {"order": "spins opposed in all of the Mn–Mn pairs at 4.38 Å and all at 10.64 Å", "energy_meV_per_magnetic_atom": 46}]}, "ground_state": {"method": "r²SCAN", "program": "dft", "energy_above_hull_meV_per_atom": 9}, "notes_on_the_results": {"notes": ["By their coarse meshes of k-points, the list's energies can be several meV off.", "Spins are parallel out to 9.78 Å, and opposed in all of the Mn–Mn pairs at 10.66 Å and in all at 11.52 Å. The spins form alternating (001) layers, 10.7 Å apart.", "This is the lowest state found from seven collinear starts. The list's distances and energies, per Mn, are from rougher runs with fewer k-points, on the structure relaxed from parallel spins. With the two compared states relaxed and with the full k-points, this state lies 9.8 meV per Mn below parallel spins. The list leaves out further states, from +42 up."]}}